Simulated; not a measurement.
{"formula": "Cs3KCa2F9", "space_group": "P-3m1", "property": "plasma frequency and Fermi velocity", "method": {"name": "r²SCAN", "program": "The DFT code and BoltzTraP2 26.3.1", "known_error": "In our tests on 28 metals, its plasma frequencies missed the measured ones by 13% in the median and were mostly too high, most of all in the magnets Fe and FeSn, at 1.7 and 2.6 times the measured."}, "notes": ["BoltzTraP2 interpolated the bands from 210 irreducible k-points. The sums over the Fermi surface are at 300 K, without spin–orbit coupling. The plasma frequency is Drude's, unscreened. All electrons are taken to have one mean free path λ, which isn't calculated. Correlations that make electrons heavier are left out.", "These are the figures of the magnetic order that is given, and can change much with that order.", "The remaining notes are on the crystal's structure and ground state.", "r²SCAN can give a metal moments that are too large, or that the real one lacks, and can choose the wrong order."], "caution": "The crystal's structure or ground state is in some doubt; see the notes after the results.", "structure": {"cell": {"a": 6.543, "c": 8.182}, "sites": [["Cs", "1a", 0, 0, 0], ["Cs", "2d", "1/3", "2/3", 0.3468], ["K", "1b", 0, 0, 0.5], ["Ca", "2d", "1/3", "2/3", 0.8533], ["F", "3e", 0.5, 0, 0], ["F", "6i", 0.1792, 0.8208, 0.6847]], "relaxed_in": "r²SCAN", "starting_structure": "a calculated one from the Alexandria database"}, "values": {"plasma_frequency_eV": 0.45, "rms_fermi_velocity_1e5_m_per_s": 0.36, "resistivity_times_mean_free_path_1e-16_ohm_m2": 101, "lowest_plasma_frequency_eV": 0.4, "highest_plasma_frequency_eV": 0.47, "resistivity_times_mean_free_path_along_best_axis_1e-16_ohm_m2": 96.3, "resistivity_times_mean_free_path_along_worst_axis_1e-16_ohm_m2": 111, "spin_polarisation_of_current_percent": -100}, "ground_state": {"method": "r²SCAN", "program": "dft", "energy_above_hull_meV_per_atom": 60, "magnetic_order": "ferromagnetic", "kind_of_order_is_decided_in_this_method": false}, "notes_on_the_results": {"notes": ["The plasma frequency is 0.47 eV in the ab plane and 0.40 along c, with a root mean square of 0.45.", "The resistivity times λ is 96.3 × 10⁻¹⁶ Ω m² in the ab plane and 111 along c, with a harmonic mean of 101.", "The mean plasma frequency is 0.00 eV for the majority spin and 0.45 eV for the minority spin, which add in squares. In these sums the two spins have 0.00 and 1.22 states per eV and atom. With one relaxation time, the current's spin polarisation is 100%, in favour of the minority spin.", "The remaining notes are on the crystal's structure and ground state.", "The magnetic order is undecided, since the lowest states are too close to rank with confidence.", "The ground state's Fermi level lies less than 0.1 eV below a gap of about 7.5 eV, with 1 hole between them for every 15 atoms. The crystal's carriers and moments are those of holes in its anions' p bands. A functional without exact exchange spreads such holes too far, and so can a hybrid on the same symmetric structure. A real crystal would probably trap them, on single anions or in bonds between two, and not be a magnetic metal."]}, "run_times": {"this_property": ["r²SCAN single point with band energies, 5 runs (15 atoms, 288 k-points, spin-polarised): from 22 s (bands at 38 k-points) to 83 s (bands at 320 k-points) on 16 vCPUs (Intel Xeon), summing to 4.6 min.", "BoltzTraP2, band interpolation and Boltzmann transport, 3 runs (15 atoms): from 6 s (23 bands, 210 irreducible k-points) to 8 s (23 bands, 94 irreducible k-points) on 4 vCPUs (Intel Xeon), summing to 22 s.", "Together these used 76 vCPU-minutes."]}}